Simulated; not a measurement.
{"formula": "Ca2AgCuF8", "space_group": "P-1", "property": "electric field gradients and quadrupole couplings", "method": {"name": "r²SCAN+U (U = 3 eV on Cu)", "program": "dft", "known_error": "In our tests on 74 crystals, none a known magnet or with a U, 83 quadrupole couplings lay typically 10% from the measured ones, but small ones can be far off, and in four salts with nearly degenerate d orbitals Fe's Mössbauer splittings were mostly 1.6 to 3 times too large."}, "notes": ["The gradients are for atoms at rest. Vzz is the tensor's principal value of largest size. A coupling is the size of eQVzz/h, for the isotope's tabulated quadrupole moment Q (Stone, IAEA, INDC(NDS)-0833, 2021). A site's number counts its element's sites in the structure's order.", "The gradients are those of the magnetic state, whose order, uneven filling of the orbitals or slight distortion can give a site a gradient or an asymmetry that the structure's symmetry forbids. Where it makes a site's atoms differ, the largest is given. An NQR line leaves out the hyperfine field of that order, which would split it.", "The remaining notes are on the crystal's structure and ground state.", "r²SCAN+U can choose the wrong magnetic order, or give one to a crystal that really has none.", "Where Cu is beyond divalent, the gap and the moments can be false: r²SCAN with a U gave both to LaCuO₃, whose films are paramagnetic metals (Wang et al., arXiv:2504.07369, 2025)."], "caution": "The crystal's structure or ground state is in some doubt; see the notes after the results.", "structure": {"cell": {"a": 3.903, "b": 5.325, "c": 7.79, "alpha": 82.4, "beta": 88.92, "gamma": 82.18}, "sites": [["Ag", "1a", 0, 0, 0], ["Ca", "2i", 0.4971, 0.49, 0.2558], ["Cu", "1b", 0, 0, 0.5], ["F", "2i", 0.053, 0.2681, 0.7782], ["F", "2i", 0.0572, 0.225, 0.2945], ["F", "2i", 0.4075, 0.7616, 0.4716], ["F", "2i", 0.449, 0.7464, 0.9745]], "relaxed_in": "r²SCAN+U (U = 3 eV on Cu)", "starting_structure": "a calculated one from the Alexandria database"}, "values": {"sites": {"Ag": {"Vzz_1e21_V_per_m2": -13.5, "asymmetry": 0.42}, "Ca": {"Vzz_1e21_V_per_m2": 0.74, "asymmetry": 0.53, "isotope": "43Ca", "quadrupole_coupling_size_MHz": 0.734, "highest_NQR_line_MHz": 0.153}, "Cu": {"Vzz_1e21_V_per_m2": -17.1, "asymmetry": 0.15, "Vzz_axis": "at 90° to its shortest bond (to F)", "isotope": "63Cu", "quadrupole_coupling_size_MHz": 90.8, "highest_NQR_line_MHz": 45.6}, "F1": {"Vzz_1e21_V_per_m2": 8.64, "asymmetry": 0.19}, "F2": {"Vzz_1e21_V_per_m2": 7.77, "asymmetry": 0.25}, "F3": {"Vzz_1e21_V_per_m2": 7.81, "asymmetry": 0.16}, "F4": {"Vzz_1e21_V_per_m2": 9.05, "asymmetry": 0.2}}}, "ground_state": {"method": "r²SCAN+U", "program": "dft", "energy_above_hull_meV_per_atom": 37, "magnetic_order": "ferrimagnetic"}, "notes_on_the_results": {"notes": ["By Löwdin's projections, Cu's d orbitals hold 9.16 electrons, and dxy + dx²−y² − (dxz + dyz)/2 − dz² is −0.75, with z along the axis of Vzz. These counts move charge from anions to cations, so they compare only between sites with like neighbours, and to about 0.03 electron. A positive imbalance makes Vzz more positive, but uneven p orbitals, which aren't counted, often outweigh it.", "The remaining notes are on the crystal's structure and ground state.", "The electrons with a U may settle in several states, and this is the lowest that a search found in this cell.", "The crystal has moments on Ag, which has no U, and in our tests on such compounds the gap in r²SCAN+U was typically a third of HSE06's."]}, "run_times": {"this_property": ["r²SCAN+U single point with electric field gradients (12 atoms, 240 k-points, spin-polarised): 35 s on 16 vCPUs (AMD EPYC).", "r²SCAN+U single point (12 atoms, 240 k-points, spin-polarised): 31 s on 16 vCPUs (AMD EPYC).", "Together these used 18 vCPU-minutes."]}}